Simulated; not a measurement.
{"formula": "Sr4OCl6", "space_group": "P6_3mc", "property": "spin–orbit splittings at the band edges", "method": {"name": "r²SCAN with spin–orbit coupling", "program": "dft", "known_error": "In our tests on 11 semiconductors with no atom heavier than tellurium, r²SCAN's split-off energies were typically 5% under the measured ones (in Carrier and Wei, arXiv:cond-mat/0403409), while its gaps are usually too narrow, and its spin splittings have had only one test against measurement (Sakano et al., arXiv:1205.3005)."}, "notes": ["The bands, and so the gap, were made self-consistent with spin–orbit coupling, with no atom moved.", "The remaining notes are on the crystal's structure and ground state.", "The gap of a halide in r²SCAN+rVV10 is typically 25 to 35% too narrow, by our tests."], "values": {"r²SCAN_gap_without_the_coupling_eV": 5.42, "r²SCAN_gap_with_the_coupling_eV": 5.41, "valence_top_at": "H", "conduction_bottom_at": "Γ", "valence_spin_splitting_meV": 0, "conduction_spin_splitting_meV": 0, "conduction_spin_splitting_coefficient_α_eV_Å": "under 0.05"}, "structure": {"cell": {"a": 9.436, "c": 7.162}, "sites": [["Sr", "2b", "1/3", "2/3", 0], ["Sr", "6c", 0.1964, 0.8036, 0.4313], ["O", "2b", "1/3", "2/3", 0.3271], ["Cl", "6c", 0.1401, 0.8599, 0.0387], ["Cl", "6c", 0.4672, 0.5328, 0.7196]], "relaxed_in": "r²SCAN+rVV10", "starting_structure": "a measured one from the Crystallography Open Database"}, "ground_state": {"method": "r²SCAN+rVV10", "program": "dft", "energy_above_hull_meV_per_atom": 0, "magnetic_order": "none"}, "notes_on_the_results": {"notes": ["Without the coupling, neither edge is a threefold level that lies clear of the other bands, so no split-off energy is given.", "Spins at the valence edge: the band's two branches lie within 1 meV of each other. The edge is a valley away from the k-points at which time reversal makes them meet, so it has no linear coefficient.", "Spins at the conduction edge: the band's two branches lie within 1 meV of each other. Near Γ they have no splitting that is linear in k, or one with a coefficient under 0.05 eV Å."]}, "run_times": {"this_property": ["r²SCAN single point, 2 runs (22 atoms): 25 s (36 k-points) and 32 s (96 k-points) on 4 vCPUs (AMD EPYC).", "r²SCAN single point with band energies, 2 runs (22 atoms, 36 k-points): 14 s (bands at 14 k-points) and 27 s (bands at 41 k-points) on 16 vCPUs (AMD EPYC).", "r²SCAN single point with band energies (22 atoms, 36 k-points, bands at 12 k-points): 39 s on 4 vCPUs (AMD EPYC).", "r²SCAN+SOC single point with band energies (22 atoms, 36 k-points, with a search for the band edges over many further k-points): 2.0 min on 16 vCPUs (AMD EPYC).", "Together these used 49 vCPU-minutes."]}}